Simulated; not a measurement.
{"formula": "Sc6InGa", "space_group": "P4/mmm", "property": "a calculation that gave no result", "of": {"calculation": "magnetocrystalline anisotropy", "settings": {"functional": "r2SCAN", "self-consistent": false}}, "method": {"name": "magnetocrystalline anisotropy, for the crystal as relaxed in r²SCAN", "program": "dft"}, "notes": ["The remaining notes are on the crystal's structure and ground state.", "r²SCAN can give a metal moments that are too large, or that the real one lacks, and can choose the wrong order."], "structure": {"cell": {"a": 4.459, "c": 8.911}, "sites": [["Sc", "1a", 0, 0, 0], ["Sc", "1b", 0, 0, 0.5], ["Sc", "4i", 0, 0.5, 0.2574], ["In", "1c", 0.5, 0.5, 0], ["Ga", "1d", 0.5, 0.5, 0.5]], "relaxed_in": "r²SCAN", "starting_structure": "a calculated one from the Alexandria database"}, "ground_state": {"method": "r²SCAN", "program": "dft", "energy_above_hull_meV_per_atom": 39, "magnetic_order": "ferromagnetic"}, "notes_on_the_results": {"notes": ["The anisotropy is not settled, since the spins' response to spin–orbit coupling could not be solved."]}, "run_times": {"this_calculation": ["r²SCAN single point with force-theorem magnetic anisotropy, stopped by an error (8 atoms, 216 k-points, spin-polarised): 18 s on 16 vCPUs (AMD EPYC)."]}}